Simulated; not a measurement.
{"property": "hyperfine couplings of a paramagnetic defect, as ESR and ENDOR would see them", "host": "bixbyite In₂O₃", "formula": "In2O3", "defect": "N on a site of O next to Zn on a site of In", "symbol": "N_O–Zn_In", "charge": 3, "spin_S": "1/2", "lies_on": "site 2 of In's 2 kinds (6 O at a mean 2.19 Å in the crystal)", "method": "Every coupling is calculated by DFT, and not measured, in the plane-wave PAW program VASP 6.6.1 (a patched build), with the tensors as in Szász, Hornos, Marsman and Gali (Phys. Rev. B 88, 075202). Each is under its method's name: the screened hybrid HSE06; DD-PBE0, an unscreened hybrid with a share of 1/ε∞ = 0.232 of exact exchange (with ε∞ from r²SCAN in our DFT code); the meta-GGA r²SCAN; or the GGA PBEsol. With less exact exchange a trapped carrier tends to spread further. The cell has 160 sites, on r²SCAN's lattice from our DFT code, with one mean-value k-point, a cutoff of 400 eV and the PAW files In_d, N, O and Zn_GW. The starting structure and the spin came from an earlier search over sites, shapes and spins, in r²SCAN and HSE06 in our DFT code. HSE06 relaxed it at that spin, aiming at forces under 0.05 eV/Å. Each method was then made self-consistent at that one structure and spin, from HSE06's orbitals. To show the one k-point's error, which is probably smaller in the hybrids, PBEsol was also run on a 2×2×2 Monkhorst–Pack mesh. The contact term includes VASP's perturbative term for the core's polarisation at N and O, which VASP finds with a GGA's potential in every method. It leaves out the frozen core's polarisation at In and Zn. The calculation is scalar-relativistic, with no spin–orbit coupling, and so has no g shift and no orbital term. It has no vibrations either. Nuclear spins, moments and abundances are from EasySpin's table, after Stone (IAEA INDC(NDS)-0658 and 0650). For Zn the quadrupole moment is from Stone's later table (INDC(NDS)-0833).", "lab_check": "For nuclei other than transition-metal guests' own, the method passed its check against 73 measured couplings of 45 centres: HSE06's median error in a coupling's size was 7%, with 65 within 30%. DD-PBE0's was 7%, r²SCAN's 10% and PBEsol's 19%. HSE06's median error in 16 measured quadrupole couplings' sizes was 8%, and 58 of 71 centres had the point group of their source's model. Signs weren't checked, and many of the measured values were read from abstracts or from others' tables. Another 8 measured centres have no finished calculation.", "known_error": "In tests in HSE06 on a few centres, the largest coupling of the atom with the most spin changed by up to 7% in a cell twice as large (5 centres, in SiC, AlN, Si₃N₄ and HfO₂), by up to 3% with a higher cutoff and finer grids (9 centres), and by under 1% when relaxed further (10). In the first two of those tests, weaker couplings changed by up to 11% and 6%. All of those were at the Γ point. For five more centres in smaller cells of InGaZnO₄, In₂O₃ and ZnO, three of them at a mean-value point, the higher cutoff and finer grids changed none by over 4%. In narrower gaps the spin reaches further, and the errors are larger: for Se⁺ in Si, in PBEsol, 512 sites on a mesh changed the nearest Si's coupling by about 20%, and a weaker one by over a factor of two. Each PAW file was tested on a few small radicals or free ions, against all-electron X2C in PySCF in the same functional, with the coupling's operator by our own code. Each isotope below has VASP's error in a for the worst test with s-like spin, and for the worst with pure p or d spin, whose a comes from polarisation alone, where there was such a test. Those errors are percentages of the all-electron HSE06 value, and a positive one lies on the side away from zero. With p or d spin, much of r²SCAN's and PBEsol's difference from HSE06 in a is this error in the core's treatment, so b and the atoms' spins compare the functionals more fairly. The field gradients weren't tested in that way. Quadrupole couplings of B, Zn, Ga, Ge and In may be somewhat off. Searching 61 defects again, with three times the random moves, found a lower state at 7 of their 183 stable charges (4%).", "definitions": "Couplings are for H = S·A·I, with the state's whole spin S, and include the sign of the isotope's magnetic moment. The isotropic part a is the contact term. The axial part b is half of the dipolar principal value of largest size, so an axial tensor has a + 2b along its axis and a − b across it. At g = 2, 28.0 MHz splits a line by 1 mT. Vzz is the electric field gradient's principal value of largest size, and η is |Vxx − Vyy|/|Vzz|. In the methods other than HSE06, b and Vzz are from the principal values whose axes lie nearest to HSE06's. An atom's spin is the net spin, in electrons, of all the space that is nearer to it than to any other atom, so a vacancy's is shared among its neighbours. The parts by angular momentum are those within its PAW sphere, which misses much of a diffuse orbital and can take in some of a neighbour's. Places are in Å from the defect's middle. They and the axes are in the Cartesian frame of the primitive cell below. A small v is a vacancy.", "structure_in_HSE06": {"in_words": "One Zn lies 0.78 Å from a 6-fold site of In, with 1 N at 1.93 Å and 3 O at 1.93 to 1.95 Å. One N lies between the sites, with 2 O at 1.33 Å and 1 Zn at 1.93 Å. A 4-fold site of O is empty, 2.30 Å from the Zn and 2.53 Å from the N. Those two atoms are 1.93 Å apart.", "atoms_as_element_x_y_z_spin": ["Zn 0.63 -0.73 -0.60 0.03", "N 0.23 -0.30 1.24 0.59", "O -0.30 -1.32 1.90 0.16", "O 1.20 0.36 1.87 0.15", "O 1.84 0.68 -1.11 0.00", "O -0.96 -1.71 -1.09 0.00", "O 1.89 -2.21 -0.79 0.01", "In -2.52 2.07 0.60 0.00", "In -2.12 -0.31 -2.18 0.00", "In 0.64 2.07 -2.23 0.00", "O -3.34 0.57 -0.67 0.00", "O -0.48 0.56 -3.21 0.00", "O -0.84 2.86 1.51 0.00", "In 0.51 -3.18 -2.13 0.00", "In 3.08 -0.93 -2.11 0.00", "In 0.46 2.06 3.12 0.01"]}, "spin_on_all_atoms_by_element": {"HSE06": {"In": 0.03, "N": 0.59, "O": 0.35, "Zn": 0.03}, "DD-PBE0": {"In": 0.03, "N": 0.59, "O": 0.36, "Zn": 0.03}, "r²SCAN": {"In": 0.03, "N": 0.57, "O": 0.36, "Zn": 0.03}, "PBEsol": {"In": 0.04, "N": 0.52, "O": 0.4, "Zn": 0.04}, "PBEsol on the mesh": {"In": 0.04, "N": 0.52, "O": 0.4, "Zn": 0.04}}, "isotopes": {"¹⁴N": {"I": "1", "γ/2π_MHz/T": 3.078, "Q_barn": 0.02044, "natural_abundance_percent": 99.632, "tests_on_radicals": {"with s-like spin": {"all_electron_a_in_HSE06_MHz": 127, "VASP's_error_percent": {"HSE06": 2, "r²SCAN": 13, "PBEsol": 5}}, "with pure p spin": {"all_electron_a_in_HSE06_MHz": 26.2, "VASP's_error_percent": {"HSE06": 6, "r²SCAN": 67, "PBEsol": 22}}, "VASP's_error_in_b_in_HSE06_percent": 3}}, "⁶⁷Zn": {"I": "5/2", "γ/2π_MHz/T": 2.669, "Q_barn": 0.122, "natural_abundance_percent": 4.1, "tests_on_radicals": {"with s-like spin": {"all_electron_a_in_HSE06_MHz": 577, "VASP's_error_percent": {"HSE06": -2, "r²SCAN": -1, "PBEsol": 0}}, "VASP's_error_in_b_in_HSE06_percent": 3}}, "¹¹⁵In": {"I": "9/2", "γ/2π_MHz/T": 9.386, "Q_barn": 0.77, "natural_abundance_percent": 95.71, "tests_on_radicals": {"with s-like spin": {"all_electron_a_in_HSE06_MHz": 3007, "VASP's_error_percent": {"HSE06": -3, "r²SCAN": 0, "PBEsol": 1}}, "with pure p spin": {"all_electron_a_in_HSE06_MHz": -489, "VASP's_error_percent": {"HSE06": -3, "r²SCAN": 2, "PBEsol": -2}}, "VASP's_error_in_b_in_HSE06_percent": 0}}, "¹⁷O": {"I": "5/2", "γ/2π_MHz/T": -5.774, "Q_barn": -0.0256, "natural_abundance_percent": 0.038, "tests_on_radicals": {"with s-like spin": {"all_electron_a_in_HSE06_MHz": -275, "VASP's_error_percent": {"HSE06": 3, "r²SCAN": 15, "PBEsol": 6}}, "with pure p spin": {"all_electron_a_in_HSE06_MHz": -58.8, "VASP's_error_percent": {"HSE06": 5, "r²SCAN": 69, "PBEsol": 19}}, "VASP's_error_in_b_in_HSE06_percent": 2}}}, "about_the_shells": "No symmetry was imposed on the runs. The approximate point group has those of the crystal's operations that keep the nearby atoms within 0.07 Å (0.2 Å in a flexible network, if its bonds match), and the main spins and their couplings within 15%, in HSE06 or on a mesh if one was run. Spins and tensors are averaged over it, since the supercell and its k-point often have less symmetry than the defect. Where they split like nuclei by more than that, the group found is too low. A shell is the nuclei of one element that lie about as far from the defect's middle and whose principal values match within about 5% of the largest, by symmetry or by chance. Its values are their mean, and its place, neighbours and axis are those of one of them. Only the defect's own atoms, those with the most spin and the most strongly coupled are given, and none that lies nearly as close to the defect's image in the next cell. The values are for one frozen structure, whose spin can be gathered on fewer atoms than ESR finds. A real centre that hops or tunnels between like distortions shows their average, and one on another of the host's sites may differ.", "approximate_point_group": "C1", "shells": [{"nucleus": "¹⁴N", "count": 1, "role": "the defect's own and the one with the most spin in HSE06", "place_Å": "0.23 -0.30 1.24", "neighbours": "2 O at 1.33 Å and 1 Zn at 1.93 Å", "spin_on_each_atom": {"HSE06": 0.591, "DD-PBE0": 0.587, "r²SCAN": 0.572, "PBEsol": 0.52, "PBEsol on the mesh": 0.519}, "spin_in_its_sphere_in_HSE06": {"s": 0.022, "p": 0.43}, "isotropic_a_MHz": {"HSE06": 42.8, "DD-PBE0": 41.3, "r²SCAN": 56.4, "PBEsol": 25.3, "PBEsol on the mesh": 25.3}, "core's_part_of_a_in_HSE06_MHz": -36.1, "axial_b_MHz": {"HSE06": 36.6, "DD-PBE0": 36.4, "r²SCAN": 36.3, "PBEsol": 31.5, "PBEsol on the mesh": 31.5}, "principal_values_in_HSE06_MHz": [116, 6.69, 5.6], "axis_of_b_in_HSE06": "0.70 -0.63 -0.33", "quadrupole_coupling_eQVzz/h_MHz": {"HSE06": 4.76, "DD-PBE0": 4.76, "r²SCAN": 4.81, "PBEsol": 4.67, "PBEsol on the mesh": 4.67}, "η_in_HSE06": 0.32}, {"nucleus": "⁶⁷Zn", "count": 1, "role": "the defect's own", "place_Å": "0.63 -0.73 -0.60", "from_the_nearest_atom_with_the_most_spin_Å": 1.93, "neighbours": "1 N at 1.93 Å and 3 O at 1.93 to 1.95 Å", "spin_on_each_atom": {"HSE06": 0.027, "DD-PBE0": 0.028, "r²SCAN": 0.03, "PBEsol": 0.036, "PBEsol on the mesh": 0.036}, "spin_in_its_sphere_in_HSE06": {"s": 0.004, "p": 0.014, "d": 0.014}, "isotropic_a_MHz": {"HSE06": 15.3, "DD-PBE0": 15.6, "r²SCAN": 12.2, "PBEsol": 18.4, "PBEsol on the mesh": 17.9}, "axial_b_MHz": {"HSE06": 4.92, "DD-PBE0": 4.96, "r²SCAN": 5.43, "PBEsol": 5.7, "PBEsol on the mesh": 5.69}, "principal_values_in_HSE06_MHz": [25.1, 10.7, 10.0], "axis_of_b_in_HSE06": "0.04 0.01 1.00", "quadrupole_coupling_eQVzz/h_MHz": {"HSE06": 23.1, "DD-PBE0": 23.1, "r²SCAN": 22.8, "PBEsol": 22.3, "PBEsol on the mesh": 22.3}, "η_in_HSE06": 0.58}, {"nucleus": "¹¹⁵In", "count": 1, "place_Å": "0.46 2.06 3.12", "from_the_nearest_atom_with_the_most_spin_Å": 3.03, "neighbours": "6 O at 2.10 to 2.24 Å", "spin_on_each_atom": {"HSE06": 0.008, "DD-PBE0": 0.008, "r²SCAN": 0.009, "PBEsol": 0.011, "PBEsol on the mesh": 0.011}, "spin_in_its_sphere_in_HSE06": {"s": 0.004, "p": 0.004, "d": 0.003}, "isotropic_a_MHz": {"HSE06": 104, "DD-PBE0": 106, "r²SCAN": 131, "PBEsol": 165, "PBEsol on the mesh": 166}, "axial_b_MHz": {"HSE06": 6.44, "DD-PBE0": 6.54, "r²SCAN": 6.74, "PBEsol": 7.74, "PBEsol on the mesh": 7.69}, "principal_values_in_HSE06_MHz": [117, 97.5, 97.0], "axis_of_b_in_HSE06": "-0.30 0.76 0.58", "quadrupole_coupling_eQVzz/h_MHz": {"HSE06": 162, "DD-PBE0": 162, "r²SCAN": 153, "PBEsol": 156, "PBEsol on the mesh": 157}, "η_in_HSE06": 0.17}, {"nucleus": "¹¹⁵In", "count": 1, "place_Å": "-2.14 -0.82 3.17", "from_the_nearest_atom_with_the_most_spin_Å": 3.1, "neighbours": "6 O at 2.11 to 2.29 Å", "spin_on_each_atom": {"HSE06": 0.007, "DD-PBE0": 0.007, "r²SCAN": 0.008, "PBEsol": 0.01, "PBEsol on the mesh": 0.01}, "spin_in_its_sphere_in_HSE06": {"s": 0.003, "p": 0.004, "d": 0.003}, "isotropic_a_MHz": {"HSE06": 81.7, "DD-PBE0": 83.2, "r²SCAN": 103, "PBEsol": 125, "PBEsol on the mesh": 128}, "axial_b_MHz": {"HSE06": 5.94, "DD-PBE0": 6.04, "r²SCAN": 6.2, "PBEsol": 7.15, "PBEsol on the mesh": 7.14}, "principal_values_in_HSE06_MHz": [93.5, 75.9, 75.5], "axis_of_b_in_HSE06": "0.81 -0.21 -0.54", "quadrupole_coupling_eQVzz/h_MHz": {"HSE06": 204, "DD-PBE0": 203, "r²SCAN": 195, "PBEsol": 197, "PBEsol on the mesh": 197}, "η_in_HSE06": 0.35}, {"nucleus": "¹⁷O", "count": 2, "place_Å": "-0.30 -1.32 1.90", "from_the_nearest_atom_with_the_most_spin_Å": 1.33, "neighbours": "1 N at 1.33 Å and 2 In at 2.29 to 2.31 Å", "spin_on_each_atom": {"HSE06": 0.154, "DD-PBE0": 0.154, "r²SCAN": 0.154, "PBEsol": 0.158, "PBEsol on the mesh": 0.157}, "spin_in_its_sphere_in_HSE06": {"s": 0.003, "p": 0.117}, "isotropic_a_MHz": {"HSE06": -17.0, "DD-PBE0": -16.1, "r²SCAN": -26.5, "PBEsol": -7.67, "PBEsol on the mesh": -7.63}, "core's_part_of_a_in_HSE06_MHz": 21.6, "axial_b_MHz": {"HSE06": -28.4, "DD-PBE0": -28.3, "r²SCAN": -27.9, "PBEsol": -26.6, "PBEsol on the mesh": -26.5}, "principal_values_in_HSE06_MHz": [-73.7, 12.6, 10.1], "axis_of_b_in_HSE06": "0.68 -0.64 -0.35", "quadrupole_coupling_eQVzz/h_MHz": {"HSE06": -11.7, "DD-PBE0": -11.6, "r²SCAN": -11.4, "PBEsol": -10.7, "PBEsol on the mesh": -10.7}, "η_in_HSE06": 0.59}, {"nucleus": "¹¹⁵In", "count": 1, "place_Å": "0.52 -3.11 3.11", "from_the_nearest_atom_with_the_most_spin_Å": 3.39, "neighbours": "6 O at 2.12 to 2.31 Å", "spin_on_each_atom": {"HSE06": 0.006, "DD-PBE0": 0.006, "r²SCAN": 0.007, "PBEsol": 0.009, "PBEsol on the mesh": 0.009}, "spin_in_its_sphere_in_HSE06": {"s": 0.002, "p": 0.003, "d": 0.002}, "isotropic_a_MHz": {"HSE06": 43.0, "DD-PBE0": 44.0, "r²SCAN": 56.2, "PBEsol": 92.4, "PBEsol on the mesh": 90.2}, "axial_b_MHz": {"HSE06": 4.82, "DD-PBE0": 4.89, "r²SCAN": 4.94, "PBEsol": 5.64, "PBEsol on the mesh": 5.66}, "principal_values_in_HSE06_MHz": [52.7, 38.4, 38.0], "axis_of_b_in_HSE06": "-0.20 0.71 -0.67", "quadrupole_coupling_eQVzz/h_MHz": {"HSE06": 178, "DD-PBE0": 177, "r²SCAN": 167, "PBEsol": 169, "PBEsol on the mesh": 168}, "η_in_HSE06": 0.4}, {"nucleus": "¹¹⁵In", "count": 1, "place_Å": "3.09 -0.26 3.12", "from_the_nearest_atom_with_the_most_spin_Å": 3.43, "neighbours": "6 O at 2.11 to 2.36 Å", "spin_on_each_atom": {"HSE06": 0.005, "DD-PBE0": 0.005, "r²SCAN": 0.006, "PBEsol": 0.007, "PBEsol on the mesh": 0.007}, "spin_in_its_sphere_in_HSE06": {"s": 0.001, "p": 0.002, "d": 0.002}, "isotropic_a_MHz": {"HSE06": 33.7, "DD-PBE0": 34.5, "r²SCAN": 43.8, "PBEsol": 72.3, "PBEsol on the mesh": 71.5}, "axial_b_MHz": {"HSE06": 3.88, "DD-PBE0": 3.94, "r²SCAN": 3.98, "PBEsol": 4.55, "PBEsol on the mesh": 4.54}, "principal_values_in_HSE06_MHz": [41.5, 30.0, 29.6], "axis_of_b_in_HSE06": "0.75 -0.13 0.65", "quadrupole_coupling_eQVzz/h_MHz": {"HSE06": 255, "DD-PBE0": 255, "r²SCAN": 244, "PBEsol": 246, "PBEsol on the mesh": 246}, "η_in_HSE06": 0.26}, {"nucleus": "¹¹⁵In", "count": 1, "place_Å": "-2.52 2.07 0.60", "from_the_nearest_atom_with_the_most_spin_Å": 3.69, "neighbours": "5 O at 2.07 to 2.17 Å", "spin_on_each_atom": {"HSE06": 0.001, "DD-PBE0": 0.001, "r²SCAN": 0.001, "PBEsol": 0.002, "PBEsol on the mesh": 0.002}, "isotropic_a_MHz": {"HSE06": -6.39, "DD-PBE0": -6.22, "r²SCAN": -6.18, "PBEsol": -3.3, "PBEsol on the mesh": -3.02}, "axial_b_MHz": {"HSE06": 0.42, "DD-PBE0": 0.43, "r²SCAN": 0.43, "PBEsol": 0.6, "PBEsol on the mesh": 0.59}, "principal_values_in_HSE06_MHz": [-6.98, -6.66, -5.54], "axis_of_b_in_HSE06": "-0.47 0.88 -0.07", "quadrupole_coupling_eQVzz/h_MHz": {"HSE06": -192, "DD-PBE0": -192, "r²SCAN": -181, "PBEsol": -181, "PBEsol on the mesh": -180}, "η_in_HSE06": 0.91}], "agreement_between_methods": {"about": "Each is against HSE06. The overlap is 1 − Σ|s − s′|/Σ(|s| + |s′|) over all atoms, and is 1 where their spins are the same. The counts and the mean are over the shells above that have a principal value of 5 MHz or more in HSE06, and the mean is of the changes' sizes, in the principal value whose axis lies nearest to that of HSE06's largest. DD-PBE0 has nearly HSE06's share of exact exchange in this host, so their agreement is little test.", "DD-PBE0": {"overlap_of_the_atoms'_spins": 1.0, "shells_with_the_same_sign_of_a": "8 of 8", "same_strongest_shell": true, "mean_change_in_the_largest_principal_value_percent": 2}, "r²SCAN": {"overlap_of_the_atoms'_spins": 0.98, "shells_with_the_same_sign_of_a": "8 of 8", "same_strongest_shell": true, "mean_change_in_the_largest_principal_value_percent": 16}, "PBEsol": {"overlap_of_the_atoms'_spins": 0.93, "shells_with_the_same_sign_of_a": "8 of 8", "same_strongest_shell": true, "mean_change_in_the_largest_principal_value_percent": 50}}, "host_crystal": {"space_group": "Ia-3", "primitive_cell_Å": ["5.0785 5.0785 5.0785", "5.0785 -5.0785 -5.0785", "-5.0785 5.0785 -5.0785"], "supercell_matrix": [[-1, 1, 0], [-1, -1, -2], [-1, -2, -1]], "nearest_image_Å": 14.4}, "run_times": ["a rough start in PBEsol or PBEsol+U, an HSE06 relaxation, and the couplings in HSE06 and then in the three other methods, and in PBEsol on a mesh, in VASP (160 atoms): 16,033 s on 32 vCPUs (Intel Xeon)."]}